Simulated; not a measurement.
{"formula": "Cm2Sb", "space_group": "I4/mmm", "property": "relaxed structure and formation energy", "method": {"name": "r²SCAN+rVV10", "program": "dft", "known_error": "On compounds of Pa to Cm in our tests, with or without rVV10, it missed over 50 measured formation enthalpies by 0.07 to 0.08 eV per atom and 147 volumes by 2.2% on average."}, "notes": ["DFT took every step of the relaxation. No distortion of lower symmetry was looked for, except any that an order of spins or orbitals brings, so the crystal may be unstable against one.", "The values with spin–orbit coupling rest on a further run, with no atom moved and the spins started along c. All the others leave it out. With Pa to Cm we haven't tested the coupling's effect on the formation energy against measurement, and it can differ much between functionals and between programs.", "The hull is built from a list of measured and predicted phases of these elements, in the same method. Most of those were relaxed by a learned potential and then loosely by DFT, which in a few left the potential's cell as it was.", "In our tests the cohesive energies of Th to Cm missed by up to 1 eV per atom.", "The density takes Cm's mass number as 247.", "The states at the Fermi level are averaged over about 0.1 eV.", "A label such as Cm1 counts that element's sites, in the structure's order.", "Our list of phases has no other structure of this formula, so none was compared.", "Nearly all the compounds of Cm from which the hull is built are copies of like elements' compounds, so a missing competing phase is likelier than usual.", "Curium has no stable isotope, so this crystal is radioactive."], "caution": "Some of these results are doubtful; see the notes after them.", "values": {"formation_energy_eV_per_atom": -0.861, "energy_above_hull_meV_per_atom": 0, "cohesive_energy_eV_per_atom": 4.55, "band_gap_eV": 0.0, "states_at_fermi_level_per_eV_per_atom": 0.63, "unenhanced_sommerfeld_coefficient_mJ_per_K2_per_mol_of_atoms": 1.49, "density_g_per_cm3": 11.65, "volume_Å3_per_atom": 29.26, "magnetic_order": "ferromagnetic", "kind_of_order_is_decided_in_this_method": true, "net_moment_μB_per_formula_unit": 15.71, "formation_energy_with_spin_orbit_eV_per_atom": -0.851, "band_gap_with_spin_orbit_eV": 0.0, "states_at_fermi_level_with_spin_orbit_per_eV_per_atom": 0.57, "dimensions_of_bonding": 3, "is_polar": false, "nearest_neighbours_Å": {"Cm–Sb": 3.17, "Cm–Cm": 3.19}, "neighbours": {"Cm1": "8 Cm (4 at 3.19 and 4 at 3.81 Å) and 4 Sb at 3.27 Å [distorted cuboctahedron]", "Cm2": "5 Sb (1 at 3.17 and 4 at 3.27 Å) and 8 Cm (4 at 3.81 and 4 at 4.04 Å)", "Sb": "9 Cm (1 at 3.17 and 8 at 3.27 Å)"}, "lowest_mixture_of_other_formulas": [{"formula": "Cm4Sb3", "space_group": "I-43d", "share_of_atoms": 0.778, "formation_energy_eV_per_atom": -1.099, "structure_is_by_analogy": true}, {"formula": "Cm", "share_of_atoms": 0.222}], "energy_above_that_mixture_meV_per_atom": -6}, "structure": {"cell": {"a": 4.515, "c": 17.225}, "sites": [["Cm", "4c", 0, 0.5, 0], ["Cm", "4e", 0, 0, 0.1783], ["Sb", "4e", 0, 0, 0.3625]], "relaxed_in": "r²SCAN+rVV10", "before_relaxation": {"source": "a guess, made by putting other elements into another crystal's structure, with its cell estimated from like compounds, by learned potentials and a fit to DFT's volumes", "space_group": "I4/mmm", "cell": {"a": 4.503, "c": 17.693}, "sites": [["Cm", "4c", 0, 0.5, 0], ["Cm", "4e", 0, 0, 0.1786], ["Sb", "4e", 0, 0, 0.361]]}}, "notes_on_the_results": {"notes": ["The formation energy is relative to antiferromagnetic distorted double hcp Cm and rhombohedral Sb.", "The relaxed crystal is itself among the listed phases, one built by analogy with a form of Sm₂Sb.", "r²SCAN+rVV10 can choose the wrong magnetic order in a metal."]}, "run_times": {"relaxation_and_ground_state": ["r²SCAN+rVV10 single point, 11 runs (spin-polarised): from 14 s (6 atoms, 200 k-points, light settings) to 50 s (12 atoms, 100 k-points, light settings) on 4 vCPUs (AMD EPYC), summing to 5.5 min.", "r²SCAN+rVV10 single point, 4 runs (12 atoms, 100 k-points, spin-polarised, light settings): 11 to 41 s each on 16 vCPUs, summing to 95 s.", "r²SCAN+rVV10 relaxation, 2 runs (6 atoms, 243 k-points, spin-polarised): 34 s (4 steps) and 66 s (7 steps) on 16 vCPUs (Intel Xeon).", "r²SCAN+rVV10 single point with band energies (6 atoms, 512 k-points, bands at 127 k-points, spin-polarised): 38 s on 16 vCPUs (Intel Xeon).", "r²SCAN+rVV10 single point with density of states (6 atoms, 147 k-points, 1,176-point k-mesh for the density of states, spin-polarised): 20 s on 16 vCPUs (Intel Xeon).", "r²SCAN+rVV10+SOC single point with density of states (6 atoms, 147 k-points, 1,176-point k-mesh for the density of states): 5.6 min on 16 vCPUs (Intel Xeon).", "Together these used 3.0 vCPU-hours."]}}